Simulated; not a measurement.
{"formula": "V", "space_group": "Im-3m", "property": "the elastic constants, and the bulk, shear and Young's moduli", "method": {"name": "small strains, starting from the crystal as relaxed in MS2", "program": "VASP 6.6.1", "run_in": "MS2", "as_run": ["VASP strained the relaxed crystal, in MS2."], "in_general": "The cell is strained slightly along each independent direction, its atoms are relaxed, and the elastic constants are read from the stresses, in the ground state's own method and magnetic order. The moduli are Hill's means for a dense polycrystal at 0 K. They say how a perfect crystal gives at first, and nothing of when it yields or breaks. Our DFT code, VASP or ABINIT gives the forces and stresses, and our own scripts fit the constants to them. Outside our DFT code they also relax the atoms, and they correct VASP's stress for its cutoff."}, "notes": ["VASP strained the relaxed crystal, in MS2."], "caution": "Some of these results are doubtful; see the notes after them.", "values": {"bulk_modulus_in_GPa": 196, "shear_modulus_in_GPa": 14, "Young's_modulus_in_GPa": 42}, "structure": {"cell": {"a": 2.977}, "sites": [["V", "2a", 0, 0, 0]], "relaxed_in": "MS2", "starting_structure": "a measured one from the Crystallography Open Database"}, "notes_on_the_results": {"notes": ["Elastic constants in GPa (atoms relaxed under strains of about 2%): C₁₁ = 270, C₁₂ = 159, C₄₄ = 3.0.", "A polycrystal, by Hill's mean: bulk modulus 196 GPa, shear modulus 14.4 GPa, Young's modulus 42.1 GPa, Poisson's ratio 0.46. The crystal is so anisotropic that the mean is only a rough guide, since Reuss's and Voigt's bounds put the shear modulus between 4.8 and 24.0 GPa."]}, "run_times": {"this_calculation": ["The learned potential PET-OMat, finite-difference Hessian to precondition DFT's relaxation, 2 runs (1 atom): 1 to 2 s each on 4 vCPUs (AMD EPYC).", "VASP, MS2 relaxation in a fixed cell for the elastic constants, 2 runs (1 atom, 32×32×32 k-mesh, 1 step): 2.9 to 3.4 min each on 16 vCPUs (AMD EPYC).", "Together these used 1.7 vCPU-hours."]}}